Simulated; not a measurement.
{"formula": "Ti2PdPt3", "space_group": "Cmmm", "property": "orbital make-up of the electronic states", "method": {"name": "r²SCAN, with Löwdin's projections of the states", "program": "our DFT code", "known_error": "In our tests on 61 crystals, our DFT code and VASP agreed within 0.05 eV on a centre and 1 point on a share nine times in ten, but another choice of orbitals often changes a share by 10 to 60% of itself, and typically moves a centre by 0.1 eV, or by 0.3 for an early metal's d and 0.7 for a metal's p."}, "notes": ["Our DFT code projects the states on free atoms' orbitals, made orthogonal by Löwdin's method, and our own script averages over energy, so counts and shares are approximate.", "A shell's centre is the mean energy of the middle 80% of its filled states, over all its element's atoms, and its marks are the means around their 10% and 90% points. Its count includes its share of the bonds, so a formally empty shell has one too.", "Energies are from the Fermi level, and states are counted down to −12 eV, or −17 for Ti 3d. A shell may have gaps between its marks, so its centre is a mean and needn't be a level. Weight in a distant band can pull a mark far out, and the centre too.", "Densities of states are of both spins, and are converged to about 5%, except beside narrow peaks and in dips. Those at the Fermi level are averaged over about 0.1 eV, so beside a steep edge they take in its tail.", "The rest of the states lies in shells that aren't named, such as most elements' outer s, or in no orbital, as between the atoms. Most metals' empty p shells aren't projected on, so their neighbours' counts and shares take in part of that weight.", "These states are calculated without spin–orbit coupling, which would split Pt 5d.", "The remaining notes are on the crystal's structure and ground state.", "r²SCAN can give a metal moments that are too large, or that the real one lacks, and can choose the wrong order."], "values": {"filled_shells": {"Ti 3d": {"electrons_per_atom": 2.8, "centre_eV": -2.67, "lower_mark_eV": -5.8, "upper_mark_eV": -0.3}, "Pd 4d": {"electrons_per_atom": 9.2, "centre_eV": -3.73, "lower_mark_eV": -5.9, "upper_mark_eV": -1.8}, "Pt 5d": {"electrons_per_atom": 8.9, "centre_eV": -4.09, "lower_mark_eV": -6.0, "upper_mark_eV": -1.9}}, "states_at_the_fermi_level_per_eV_per_atom": 0.54, "mean_states_per_eV_per_atom_in_ranges_from_the_fermi_level": {"−1.5 to 0 eV": 0.53, "−0.3 to 0 eV": 0.64, "0 to 0.3 eV": 0.59, "0 to 1.5 eV": 1.14}, "shares_at_the_fermi_level_percent": {"Ti 3d": 54, "Pt 5d": 24, "Pd 4d": 7, "the rest": 14}, "states_at_the_fermi_level_per_eV_per_atom_of_its_element": {"Ti 3d": 0.88, "Pd 4d": 0.24, "Pt 5d": 0.26}}, "structure": {"cell": {"a": 3.966, "b": 11.89, "c": 3.849}, "sites": [["Ti", "4i", 0, 0.338, 0], ["Pd", "2a", 0, 0, 0], ["Pt", "2c", 0.5, 0, 0.5], ["Pt", "4j", 0, 0.169, 0.5]], "relaxed_in": "r²SCAN", "starting_structure": "a calculated one from the Alexandria database"}, "ground_state": {"method": "r²SCAN", "program": "our DFT code", "energy_above_hull_meV_per_atom": 54, "magnetic_order": "ferromagnetic"}, "notes_on_the_results": {"notes": ["Within 1.5 eV of the Fermi level the density of states, per eV and atom and averaged over about 0.1 eV, is highest (1.67) at +1.10 eV. Within 1.5 eV of the Fermi level it is lowest (0.42) at −0.55 eV."]}, "run_times": {"this_property": ["Our DFT code, r²SCAN single point with density of states (6 atoms, 900 k-points, 5,508-point k-mesh for the density of states, spin-polarised): 53 s on 16 vCPUs (AMD EPYC)."]}}